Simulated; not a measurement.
{"formula": "MoIr", "space_group": "Pmma", "property": "vacancy", "of": {"defect": "Ir vacancy", "charge": 0}, "method": {"name": "r²SCAN supercell, relaxed in a fixed cell", "program": "dft", "known_error": "In 25 pure metals the vacancy's energy was 0.3 eV from the measured one on average and up to 1.1 eV off; no alloy or metallic compound was checked, and of magnetic compounds only two oxides, whose O vacancies were 0.3 and 0.9 eV too high."}, "notes": ["It is in a supercell of 48 atoms that repeats every 9.6 Å.", "In the compound the chemical potential of Ir is at most its element's, and wherever it is lower, the vacancy costs less by as much.", "The values leave out spin–orbit coupling."], "structure": {"cell": {"a": 4.43, "b": 2.76, "c": 4.819}, "sites": [["Mo", "2e", 0.25, 0, 0.1707], ["Ir", "2f", 0.25, 0.5, 0.6756]], "relaxed_in": "r²SCAN", "starting_structure": "a measured one from the Crystallography Open Database"}, "values": {"formation_energy_with_its_atom_put_in_its_element_eV": 3.57, "the_same_with_no_atom_moved_eV": 3.7, "element_as": "fcc Ir (space group Fm-3m)", "change_of_net_moment_muB": 0.0}, "ground_state": {"method": "r²SCAN", "program": "dft", "energy_above_hull_meV_per_atom": 0, "magnetic_order": "none"}, "notes_on_the_results": {"notes": ["Relaxing moves the nearest atoms: 8 Mo by 0.01 Å inwards on average; 4 Ir by 0.01 Å inwards on average.", "A learned potential (PET-OMat) gave DFT its first guess, and found no other low minimum by pushing the atoms around this vacancy."]}, "run_times": {"this_property": ["The learned potential PET-OMat, relaxations of a supercell with a vacancy (47 atoms, 1 defect position): 21 s on 16 vCPUs (AMD EPYC).", "r²SCAN relaxation in a fixed cell, 2 runs (3×3×3 k-mesh): 44 s (48 atoms, 4 steps) and 63 s (47 atoms, 5 steps) on 16 vCPUs (AMD EPYC).", "r²SCAN single point, 4 runs (47 atoms): from 40 s (3×3×3 k-mesh) to 2.5 min (6×6×6 k-mesh) on 16 vCPUs (AMD EPYC), summing to 5.8 min.", "r²SCAN single point, 2 runs (4 atoms): 5 s (324 k-points) and 16 s (2,592 k-points) on 4 vCPUs (AMD EPYC).", "Together these used 2.1 vCPU-hours.", "Its runs, timed or not, include those on the perfect crystal, but not any shared ones behind its element's energy."]}}